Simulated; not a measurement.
{"series": "A molecule breaks one of a surface atom's bonds (the etchant: H₂O; the proton's relay: none; the surface: Si(100)-(2×1), with one Cl on each dimer atom; the site: 1; the atom's end groups at first: Cl; the kind of bond: one to the solid; the earlier steps' gas: Cl₂)", "what_changes": "the number of earlier steps on that atom", "about": "These values are gathered from the members' own records, and the series may have further members that aren't given here. A pair of members is compared in the methods that have both. The methods disagree on it if two put it in opposite orders, each by more than any stated margin, and it's otherwise too close to tell if one is within that margin. Signs are counted likewise. A percentage is null where the mean size is within the margin. Agreement between methods doesn't show that they're right.", "quantities": [{"quantity": "the barrier from the lowest earlier minimum on the surface to the saddle, in eV", "methods_and_checks": ["Plane-wave PAW DFT on slabs in VASP 6.6.1, with no zero-point terms. A learned potential proposed the structures, r²SCAN+rVV10 converged them, and any other method is a single point on those. Where 17 saddles from the same search were set against experiments, mostly for small molecules on silicon and metals, r²SCAN+rVV10's energy from the gas was off by 0.38 eV on average (70% of their mean size), and too low in 16. Against seven measured activation energies of eliminations from silanes, halodisilanes and germanes in the gas, r²SCAN+rVV10 with zero-point terms was off by 0.18 eV on average (8%), and missed our mark on the changes between like reactions (0.28 eV off, or about 100% of their mean size). On those molecules ωB97M-V (7%) and CCSD(T) (5%) met our marks. The highest step of one atom's removal didn't predict the measured activation energies of eight whole etches of Si and SiO₂, and missed our mark. Three of those, all by halogens or their atoms, had a stage for which no path to a stable product was found, and the other five were off by 0.8 eV on average (about 80%). These checks, and any counts of repeated searches, are from calculations in our DFT code, another code. The quickest 26 of 28 steps that were searched afresh in both codes had the same sort of outcome, though in one a search found only a part of the path. Their r²SCAN+rVV10 barriers and other energies differed by a mean 0.018 eV (under 2%), and by at most 0.05 eV but for two reaction energies (0.13 and 0.28 eV), whose searches probably found different products. The other 2 weren't compared. RPBE has no dispersion term, so can put a state that dispersion binds, as it does a large adsorbed molecule, far too high. The methods' agreement is therefore also counted without it. A value “on a cluster” is a hybrid's on the slab, corrected to the named method on a cluster that is cut from it, and so isn't independent of that hybrid's."], "members": [{"member": "0, (*Si)₂(*SiCl)SiCl, bond to *SiCl (a dimer bond)", "r²SCAN+rVV10": 1.56, "HSE06-D3(BJ)": 1.56, "rev-vdW-DF2": 1.49, "RPBE": 1.67, "ωB97M-V on a cluster": 1.6}, {"member": "1, (*Si)₂SiCl₂, bond to *Si (a back bond)", "note": "Its own record lists a doubt. It counts from an adsorbed form off the path, and 0.18 eV of it in r²SCAN+rVV10 is only the rise from there to the path's start. Its layer is crowded, and the value includes that strain or its relief.", "r²SCAN+rVV10": 0.42, "CCSD(T) on a cluster": 0.39, "HSE06-D3(BJ)": 0.34, "rev-vdW-DF2": 0.37, "RPBE": 0.31, "ωB97M-V on a cluster": 0.37}, {"member": "2, (*Si)SiCl₃, bond to *Si (a back bond)", "note": "Only a part of the step has a saddle. Earlier steps left its group in a pit, and the value includes the relief of any strain there. Its layer is crowded, and the value includes that strain or its relief."}], "agreement": {"margin": 0.03, "all methods but RPBE and ωB97M-V on a cluster and CCSD(T) on a cluster": {"on_each_member's_sign": {"agree": 2, "disagree": 0}, "on_each_pair's_order": {"agree": 1, "disagree": 0}}, "all methods": {"on_each_member's_sign": {"agree": 2, "disagree": 0}, "on_each_pair's_order": {"agree": 1, "disagree": 0}}, "HSE06-D3(BJ) against r²SCAN+rVV10": {"on_each_member's_sign": {"agree": 2, "disagree": 0}, "on_each_pair's_order": {"agree": 1, "disagree": 0}, "mean_difference": -0.04, "mean_absolute_difference_as_percent_of_the_mean_size": 4.0, "mean_absolute_difference_in_changes_between_members_as_percent_of_their_mean_size": 7.0}, "rev-vdW-DF2 against r²SCAN+rVV10": {"on_each_member's_sign": {"agree": 2, "disagree": 0}, "on_each_pair's_order": {"agree": 1, "disagree": 0}, "mean_difference": -0.06, "mean_absolute_difference_as_percent_of_the_mean_size": 6.1, "mean_absolute_difference_in_changes_between_members_as_percent_of_their_mean_size": 1.8}, "RPBE against r²SCAN+rVV10": {"on_each_member's_sign": {"agree": 2, "disagree": 0}, "on_each_pair's_order": {"agree": 1, "disagree": 0}, "mean_difference": 0.0, "mean_absolute_difference_as_percent_of_the_mean_size": 11.1, "mean_absolute_difference_in_changes_between_members_as_percent_of_their_mean_size": 19.3}, "ωB97M-V on a cluster against r²SCAN+rVV10": {"on_each_member's_sign": {"agree": 2, "disagree": 0}, "on_each_pair's_order": {"agree": 1, "disagree": 0}, "mean_difference": -0.005, "mean_absolute_difference_as_percent_of_the_mean_size": 4.5, "mean_absolute_difference_in_changes_between_members_as_percent_of_their_mean_size": 7.9}}}, {"quantity": "the largest rise on the whole way from the reactants to the products, any desorption included, in eV", "methods_and_checks": ["Plane-wave PAW DFT on slabs in VASP 6.6.1, with no zero-point terms. A learned potential proposed the structures, r²SCAN+rVV10 converged them, and any other method is a single point on those. Where 17 saddles from the same search were set against experiments, mostly for small molecules on silicon and metals, r²SCAN+rVV10's energy from the gas was off by 0.38 eV on average (70% of their mean size), and too low in 16. Against seven measured activation energies of eliminations from silanes, halodisilanes and germanes in the gas, r²SCAN+rVV10 with zero-point terms was off by 0.18 eV on average (8%), and missed our mark on the changes between like reactions (0.28 eV off, or about 100% of their mean size). On those molecules ωB97M-V (7%) and CCSD(T) (5%) met our marks. The highest step of one atom's removal didn't predict the measured activation energies of eight whole etches of Si and SiO₂, and missed our mark. Three of those, all by halogens or their atoms, had a stage for which no path to a stable product was found, and the other five were off by 0.8 eV on average (about 80%). These checks, and any counts of repeated searches, are from calculations in our DFT code, another code. The quickest 26 of 28 steps that were searched afresh in both codes had the same sort of outcome, though in one a search found only a part of the path. Their r²SCAN+rVV10 barriers and other energies differed by a mean 0.018 eV (under 2%), and by at most 0.05 eV but for two reaction energies (0.13 and 0.28 eV), whose searches probably found different products. The other 2 weren't compared. RPBE has no dispersion term, so can put a state that dispersion binds, as it does a large adsorbed molecule, far too high. The methods' agreement is therefore also counted without it. A value “on a cluster” is a hybrid's on the slab, corrected to the named method on a cluster that is cut from it, and so isn't independent of that hybrid's."], "members": [{"member": "0, (*Si)₂(*SiCl)SiCl, bond to *SiCl (a dimer bond)", "r²SCAN+rVV10": 1.56, "HSE06-D3(BJ)": 1.56, "rev-vdW-DF2": 1.49, "RPBE": 1.97, "ωB97M-V on a cluster": 1.6}, {"member": "1, (*Si)₂SiCl₂, bond to *Si (a back bond)", "note": "Its own record lists a doubt. It counts from an adsorbed form off the path, and 0.18 eV of it in r²SCAN+rVV10 is only the rise from there to the path's start. Its layer is crowded, and the value includes that strain or its relief.", "r²SCAN+rVV10": 0.42, "CCSD(T) on a cluster": 0.39, "HSE06-D3(BJ)": 0.34, "rev-vdW-DF2": 0.37, "RPBE": 0.73, "ωB97M-V on a cluster": 0.37}, {"member": "2, (*Si)SiCl₃, bond to *Si (a back bond)", "note": "Only a part of the step has a saddle. Earlier steps left its group in a pit, and the value includes the relief of any strain there. Its layer is crowded, and the value includes that strain or its relief."}], "agreement": {"margin": 0.03, "all methods but RPBE and ωB97M-V on a cluster and CCSD(T) on a cluster": {"on_each_member's_sign": {"agree": 2, "disagree": 0}, "on_each_pair's_order": {"agree": 1, "disagree": 0}}, "all methods": {"on_each_member's_sign": {"agree": 2, "disagree": 0}, "on_each_pair's_order": {"agree": 1, "disagree": 0}}, "HSE06-D3(BJ) against r²SCAN+rVV10": {"on_each_member's_sign": {"agree": 2, "disagree": 0}, "on_each_pair's_order": {"agree": 1, "disagree": 0}, "mean_difference": -0.04, "mean_absolute_difference_as_percent_of_the_mean_size": 4.0, "mean_absolute_difference_in_changes_between_members_as_percent_of_their_mean_size": 7.0}, "rev-vdW-DF2 against r²SCAN+rVV10": {"on_each_member's_sign": {"agree": 2, "disagree": 0}, "on_each_pair's_order": {"agree": 1, "disagree": 0}, "mean_difference": -0.06, "mean_absolute_difference_as_percent_of_the_mean_size": 6.1, "mean_absolute_difference_in_changes_between_members_as_percent_of_their_mean_size": 1.8}, "RPBE against r²SCAN+rVV10": {"on_each_member's_sign": {"agree": 2, "disagree": 0}, "on_each_pair's_order": {"agree": 1, "disagree": 0}, "mean_difference": 0.36, "mean_absolute_difference_as_percent_of_the_mean_size": 36.4, "mean_absolute_difference_in_changes_between_members_as_percent_of_their_mean_size": 8.8}, "ωB97M-V on a cluster against r²SCAN+rVV10": {"on_each_member's_sign": {"agree": 2, "disagree": 0}, "on_each_pair's_order": {"agree": 1, "disagree": 0}, "mean_difference": -0.005, "mean_absolute_difference_as_percent_of_the_mean_size": 4.5, "mean_absolute_difference_in_changes_between_members_as_percent_of_their_mean_size": 7.9}}}, {"quantity": "the saddle's energy from the gas, in eV", "methods_and_checks": ["Plane-wave PAW DFT on slabs in VASP 6.6.1, with no zero-point terms. A learned potential proposed the structures, r²SCAN+rVV10 converged them, and any other method is a single point on those. Where 17 saddles from the same search were set against experiments, mostly for small molecules on silicon and metals, r²SCAN+rVV10's energy from the gas was off by 0.38 eV on average (70% of their mean size), and too low in 16. Against seven measured activation energies of eliminations from silanes, halodisilanes and germanes in the gas, r²SCAN+rVV10 with zero-point terms was off by 0.18 eV on average (8%), and missed our mark on the changes between like reactions (0.28 eV off, or about 100% of their mean size). On those molecules ωB97M-V (7%) and CCSD(T) (5%) met our marks. The highest step of one atom's removal didn't predict the measured activation energies of eight whole etches of Si and SiO₂, and missed our mark. Three of those, all by halogens or their atoms, had a stage for which no path to a stable product was found, and the other five were off by 0.8 eV on average (about 80%). These checks, and any counts of repeated searches, are from calculations in our DFT code, another code. The quickest 26 of 28 steps that were searched afresh in both codes had the same sort of outcome, though in one a search found only a part of the path. Their r²SCAN+rVV10 barriers and other energies differed by a mean 0.018 eV (under 2%), and by at most 0.05 eV but for two reaction energies (0.13 and 0.28 eV), whose searches probably found different products. The other 2 weren't compared. RPBE has no dispersion term, so can put a state that dispersion binds, as it does a large adsorbed molecule, far too high. The methods' agreement is therefore also counted without it. A value “on a cluster” is a hybrid's on the slab, corrected to the named method on a cluster that is cut from it, and so isn't independent of that hybrid's."], "members": [{"member": "0, (*Si)₂(*SiCl)SiCl, bond to *SiCl (a dimer bond)", "r²SCAN+rVV10": 1.17, "HSE06-D3(BJ)": 1.26, "rev-vdW-DF2": 1.14, "RPBE": 1.97, "ωB97M-V on a cluster": 1.28}, {"member": "1, (*Si)₂SiCl₂, bond to *Si (a back bond)", "note": "Its own record lists a doubt. Its layer is crowded, and the value includes that strain or its relief.", "r²SCAN+rVV10": 0.1, "CCSD(T) on a cluster": 0.31, "HSE06-D3(BJ)": 0.16, "rev-vdW-DF2": 0.1, "RPBE": 0.73, "ωB97M-V on a cluster": 0.17}, {"member": "2, (*Si)SiCl₃, bond to *Si (a back bond)", "note": "Only a part of the step has a saddle. Earlier steps left its group in a pit, and the value includes the relief of any strain there. Its layer is crowded, and the value includes that strain or its relief."}], "agreement": {"margin": 0.03, "all methods but RPBE and ωB97M-V on a cluster and CCSD(T) on a cluster": {"on_each_member's_sign": {"agree": 2, "disagree": 0}, "on_each_pair's_order": {"agree": 1, "disagree": 0}}, "all methods": {"on_each_member's_sign": {"agree": 2, "disagree": 0}, "on_each_pair's_order": {"agree": 1, "disagree": 0}}, "HSE06-D3(BJ) against r²SCAN+rVV10": {"on_each_member's_sign": {"agree": 2, "disagree": 0}, "on_each_pair's_order": {"agree": 1, "disagree": 0}, "mean_difference": 0.075, "mean_absolute_difference_as_percent_of_the_mean_size": 11.8, "mean_absolute_difference_in_changes_between_members_as_percent_of_their_mean_size": 2.8}, "rev-vdW-DF2 against r²SCAN+rVV10": {"on_each_member's_sign": {"agree": 2, "disagree": 0}, "on_each_pair's_order": {"agree": 1, "disagree": 0}, "mean_difference": -0.015, "mean_absolute_difference_as_percent_of_the_mean_size": 2.4, "mean_absolute_difference_in_changes_between_members_as_percent_of_their_mean_size": 2.8}, "RPBE against r²SCAN+rVV10": {"on_each_member's_sign": {"agree": 2, "disagree": 0}, "on_each_pair's_order": {"agree": 1, "disagree": 0}, "mean_difference": 0.715, "mean_absolute_difference_as_percent_of_the_mean_size": 112.6, "mean_absolute_difference_in_changes_between_members_as_percent_of_their_mean_size": 15.9}, "ωB97M-V on a cluster against r²SCAN+rVV10": {"on_each_member's_sign": {"agree": 2, "disagree": 0}, "on_each_pair's_order": {"agree": 1, "disagree": 0}, "mean_difference": 0.09, "mean_absolute_difference_as_percent_of_the_mean_size": 14.2, "mean_absolute_difference_in_changes_between_members_as_percent_of_their_mean_size": 3.7}}}, {"quantity": "the adsorption energy, in eV", "methods_and_checks": ["Plane-wave PAW DFT on slabs in VASP 6.6.1, with no zero-point terms. A learned potential proposed the structures, r²SCAN+rVV10 converged them, and any other method is a single point on those. Where 17 saddles from the same search were set against experiments, mostly for small molecules on silicon and metals, r²SCAN+rVV10's energy from the gas was off by 0.38 eV on average (70% of their mean size), and too low in 16. Against seven measured activation energies of eliminations from silanes, halodisilanes and germanes in the gas, r²SCAN+rVV10 with zero-point terms was off by 0.18 eV on average (8%), and missed our mark on the changes between like reactions (0.28 eV off, or about 100% of their mean size). On those molecules ωB97M-V (7%) and CCSD(T) (5%) met our marks. The highest step of one atom's removal didn't predict the measured activation energies of eight whole etches of Si and SiO₂, and missed our mark. Three of those, all by halogens or their atoms, had a stage for which no path to a stable product was found, and the other five were off by 0.8 eV on average (about 80%). These checks, and any counts of repeated searches, are from calculations in our DFT code, another code. The quickest 26 of 28 steps that were searched afresh in both codes had the same sort of outcome, though in one a search found only a part of the path. Their r²SCAN+rVV10 barriers and other energies differed by a mean 0.018 eV (under 2%), and by at most 0.05 eV but for two reaction energies (0.13 and 0.28 eV), whose searches probably found different products. The other 2 weren't compared. RPBE has no dispersion term, so can put a state that dispersion binds, as it does a large adsorbed molecule, far too high. The methods' agreement is therefore also counted without it. A value “on a cluster” is a hybrid's on the slab, corrected to the named method on a cluster that is cut from it, and so isn't independent of that hybrid's."], "members": [{"member": "0, (*Si)₂(*SiCl)SiCl, bond to *SiCl (a dimer bond)", "r²SCAN+rVV10": -0.39, "HSE06-D3(BJ)": -0.31, "rev-vdW-DF2": -0.34, "RPBE": 0.3, "ωB97M-V on a cluster": -0.33}, {"member": "1, (*Si)₂SiCl₂, bond to *Si (a back bond)", "note": "Its own record lists a doubt. Its layer is crowded, and the value includes that strain or its relief.", "r²SCAN+rVV10": -0.32, "CCSD(T) on a cluster": -0.08, "HSE06-D3(BJ)": -0.17, "rev-vdW-DF2": -0.27, "RPBE": 0.42, "ωB97M-V on a cluster": -0.2}, {"member": "2, (*Si)SiCl₃, bond to *Si (a back bond)", "note": "Its own record lists a doubt. Earlier steps left its group in a pit, and the value includes the relief of any strain there. Its layer is crowded, and the value includes that strain or its relief.", "r²SCAN+rVV10": -0.2, "CCSD(T) on a cluster": -0.09, "HSE06-D3(BJ)": -0.11, "rev-vdW-DF2": -0.16, "RPBE": 0.49, "ωB97M-V on a cluster": -0.1}], "agreement": {"margin": 0.03, "all methods but RPBE and ωB97M-V on a cluster and CCSD(T) on a cluster": {"on_each_member's_sign": {"agree": 3, "disagree": 0}, "on_each_pair's_order": {"agree": 3, "disagree": 0}}, "all methods": {"on_each_member's_sign": {"agree": 0, "disagree": 3}, "on_each_pair's_order": {"agree": 2, "disagree": 0, "too_close_to_tell": 1}}, "HSE06-D3(BJ) against r²SCAN+rVV10": {"on_each_member's_sign": {"agree": 3, "disagree": 0}, "on_each_pair's_order": {"agree": 3, "disagree": 0}, "mean_difference": 0.107, "mean_absolute_difference_as_percent_of_the_mean_size": 35.2, "mean_absolute_difference_in_changes_between_members_as_percent_of_their_mean_size": 36.8}, "rev-vdW-DF2 against r²SCAN+rVV10": {"on_each_member's_sign": {"agree": 3, "disagree": 0}, "on_each_pair's_order": {"agree": 3, "disagree": 0}, "mean_difference": 0.0467, "mean_absolute_difference_as_percent_of_the_mean_size": 15.4, "mean_absolute_difference_in_changes_between_members_as_percent_of_their_mean_size": 5.3}, "RPBE against r²SCAN+rVV10": {"on_each_member's_sign": {"agree": 0, "disagree": 3}, "on_each_pair's_order": {"agree": 3, "disagree": 0}, "mean_difference": 0.707, "mean_absolute_difference_as_percent_of_the_mean_size": 233.0, "mean_absolute_difference_in_changes_between_members_as_percent_of_their_mean_size": 26.3}, "ωB97M-V on a cluster against r²SCAN+rVV10": {"on_each_member's_sign": {"agree": 3, "disagree": 0}, "on_each_pair's_order": {"agree": 3, "disagree": 0}, "mean_difference": 0.0933, "mean_absolute_difference_as_percent_of_the_mean_size": 30.8, "mean_absolute_difference_in_changes_between_members_as_percent_of_their_mean_size": 31.6}, "CCSD(T) on a cluster against r²SCAN+rVV10": {"on_each_member's_sign": {"agree": 2, "disagree": 0}, "on_each_pair's_order": {"agree": 0, "disagree": 0, "too_close_to_tell": 1}, "mean_difference": 0.175, "mean_absolute_difference_as_percent_of_the_mean_size": 67.3, "mean_absolute_difference_in_changes_between_members_as_percent_of_their_mean_size": 108.3}}}, {"quantity": "the reaction energy, in eV", "methods_and_checks": ["Plane-wave PAW DFT on slabs in VASP 6.6.1, with no zero-point terms. A learned potential proposed the structures, r²SCAN+rVV10 converged them, and any other method is a single point on those. Where 17 saddles from the same search were set against experiments, mostly for small molecules on silicon and metals, r²SCAN+rVV10's energy from the gas was off by 0.38 eV on average (70% of their mean size), and too low in 16. Against seven measured activation energies of eliminations from silanes, halodisilanes and germanes in the gas, r²SCAN+rVV10 with zero-point terms was off by 0.18 eV on average (8%), and missed our mark on the changes between like reactions (0.28 eV off, or about 100% of their mean size). On those molecules ωB97M-V (7%) and CCSD(T) (5%) met our marks. The highest step of one atom's removal didn't predict the measured activation energies of eight whole etches of Si and SiO₂, and missed our mark. Three of those, all by halogens or their atoms, had a stage for which no path to a stable product was found, and the other five were off by 0.8 eV on average (about 80%). These checks, and any counts of repeated searches, are from calculations in our DFT code, another code. The quickest 26 of 28 steps that were searched afresh in both codes had the same sort of outcome, though in one a search found only a part of the path. Their r²SCAN+rVV10 barriers and other energies differed by a mean 0.018 eV (under 2%), and by at most 0.05 eV but for two reaction energies (0.13 and 0.28 eV), whose searches probably found different products. The other 2 weren't compared. RPBE has no dispersion term, so can put a state that dispersion binds, as it does a large adsorbed molecule, far too high. The methods' agreement is therefore also counted without it. A value “on a cluster” is a hybrid's on the slab, corrected to the named method on a cluster that is cut from it, and so isn't independent of that hybrid's."], "members": [{"member": "0, (*Si)₂(*SiCl)SiCl, bond to *SiCl (a dimer bond)", "note": "It's to the lowest product found. The path's own is -0.28 eV in r²SCAN+rVV10. ", "r²SCAN+rVV10": -0.77, "HSE06-D3(BJ)": -0.61, "rev-vdW-DF2": -0.63, "RPBE": 0.14}, {"member": "1, (*Si)₂SiCl₂, bond to *Si (a back bond)", "note": "Its own record lists a doubt. Its layer is crowded, and the value includes that strain or its relief. It's to the lowest product found. The path's own is -1.63 eV in r²SCAN+rVV10. ", "r²SCAN+rVV10": -1.84, "HSE06-D3(BJ)": -1.61, "rev-vdW-DF2": -1.56, "RPBE": -1.06}, {"member": "2, (*Si)SiCl₃, bond to *Si (a back bond)", "note": "Its own record lists a doubt. Earlier steps left its group in a pit, and the value includes the relief of any strain there. Its layer is crowded, and the value includes that strain or its relief.", "r²SCAN+rVV10": -3.15, "CCSD(T) on a cluster": -3.06, "HSE06-D3(BJ)": -2.8, "rev-vdW-DF2": -2.74, "RPBE": -4.43, "ωB97M-V on a cluster": -3.06}], "agreement": {"margin": 0.03, "all methods but RPBE and CCSD(T) on a cluster and ωB97M-V on a cluster": {"on_each_member's_sign": {"agree": 3, "disagree": 0}, "on_each_pair's_order": {"agree": 3, "disagree": 0}}, "all methods": {"on_each_member's_sign": {"agree": 2, "disagree": 1}, "on_each_pair's_order": {"agree": 3, "disagree": 0}}, "HSE06-D3(BJ) against r²SCAN+rVV10": {"on_each_member's_sign": {"agree": 3, "disagree": 0}, "on_each_pair's_order": {"agree": 3, "disagree": 0}, "mean_difference": 0.247, "mean_absolute_difference_as_percent_of_the_mean_size": 12.8, "mean_absolute_difference_in_changes_between_members_as_percent_of_their_mean_size": 8.0}, "rev-vdW-DF2 against r²SCAN+rVV10": {"on_each_member's_sign": {"agree": 3, "disagree": 0}, "on_each_pair's_order": {"agree": 3, "disagree": 0}, "mean_difference": 0.277, "mean_absolute_difference_as_percent_of_the_mean_size": 14.4, "mean_absolute_difference_in_changes_between_members_as_percent_of_their_mean_size": 11.3}, "RPBE against r²SCAN+rVV10": {"on_each_member's_sign": {"agree": 2, "disagree": 1}, "on_each_pair's_order": {"agree": 3, "disagree": 0}, "mean_difference": 0.137, "mean_absolute_difference_as_percent_of_the_mean_size": 51.6, "mean_absolute_difference_in_changes_between_members_as_percent_of_their_mean_size": 92.0}}}]}